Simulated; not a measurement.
{"formula": "Y6FeI10", "space_group": "P-1", "property": "Bader charges", "method": {"name": "r²SCAN+rVV10, with Bader's analysis of the density", "program": "our DFT code", "known_error": "In our tests on over 100 crystals, our DFT code's and VASP's mean charges of an element differed by 0.01 e in the median, and by about 0.3 e at most, in perchlorates, where our DFT code's match a calculation with all the electrons."}, "notes": ["Sites are numbered by element in the order of the structure's list, and are given only where an element's atoms differ by 0.05 e or more.", "A Bader charge is not an oxidation state: in a salt it's usually smaller, and in an alloy it also counts how the atoms share the space.", "Our own script averages the atoms' charges, and gives any maximum of the density on a bond between two like atoms of a non-metal or metalloid to those atoms.", "The values leave out spin–orbit coupling.", "The remaining notes are on the crystal's structure and ground state.", "Without a U, the gap in r²SCAN+rVV10 of a compound with moments on an open d shell can be several times too narrow.", "r²SCAN+rVV10 can choose the wrong magnetic order, or give one to a crystal that really has none.", "r²SCAN puts the magnetic metals Cr, Fe and Co too low in energy beside many of their compounds, so this crystal's energy above the hull may be too high."], "structure": {"cell": {"a": 7.591, "b": 9.477, "c": 9.498, "alpha": 107.48, "beta": 97.09, "gamma": 105.15}, "sites": [["Y", "2i", 0.0297, 0.7221, 0.9181], ["Y", "2i", 0.1105, 0.0388, 0.7651], ["Y", "2i", 0.3586, 0.1287, 0.1705], ["Fe", "1a", 0, 0, 0], ["I", "2i", 0.0882, 0.3721, 0.8148], ["I", "2i", 0.2061, 0.7318, 0.642], ["I", "2i", 0.2674, 0.0901, 0.4663], ["I", "2i", 0.3604, 0.4609, 0.2772], ["I", "2i", 0.4531, 0.8097, 0.0947]], "relaxed_in": "r²SCAN+rVV10", "starting_structure": "a guess, made by putting other elements into another crystal's structure, and relaxing or resizing it with learned potentials"}, "values": {"mean_charges_e": {"Y": 1.65, "Fe": -2.67, "I": -0.72}, "charges_of_unlike_sites_e": {"Y1": 1.63, "Y2": 1.6, "Y3": 1.71, "I1": -0.73, "I2": -0.71, "I3": -0.72, "I4": -0.68, "I5": -0.76}, "mean_basin_volumes_Å3": {"Y": 17.3, "Fe": 32.8, "I": 47.5}}, "ground_state": {"method": "r²SCAN+rVV10", "program": "our DFT code", "energy_above_hull_meV_per_atom": 4, "magnetic_order": "ferrimagnetic"}, "run_times": {"this_property": ["Our DFT code, r²SCAN+rVV10 single point with Bader charges (17 atoms, 80 k-points, spin-polarised): 3.2 min on 16 vCPUs (Intel Xeon)."]}}